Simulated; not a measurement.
{"reaction": "Ge(hmds)2 → Ge(hmds) + hmds", "what": "Loss of hmds from bis(bis(trimethylsilyl)amido)germanium as a radical, in the gas", "ligands": {"hmds": "bis(trimethylsilyl)amido"}, "about": "Each species is calculated as one uncharged molecule in vacuum, in its lowest form found, whatever its form in a real solid, liquid or vapour. Molecules are chosen to fill series, and some have never been made.", "series": ["Loss of hmds from M(hmds)2 as a radical, in the gas", "Loss of X from GeX2 as a radical, in the gas"], "method": {"program": "The DFT code, in Gaussian basis sets, with all electrons and scalar relativity (X2C).", "structures": "Shapes, conformers and spins were searched with the learned potential OrbMol-v2. The lowest few of each spin were then relaxed in PBE0-D3(BJ), which also gave the harmonic vibrations. That used x2c-TZVPPall on C and H, and the energies' basis on other atoms.", "energies": "Single points on those structures, each with a search for lower electronic states, in x2c-TZVPPall (quadruple zeta from K on) with added diffuse functions, and with no counterpoise correction. Open shells are unrestricted, and so is a singlet where that lowers it. Each species has the spin that is lowest in ωB97M-V, which is the main method. ωB97M(2) is a double hybrid.", "thermal_terms": "An ideal gas at 1 bar, of rigid rotors with PBE0-D3(BJ)'s unscaled harmonic vibrations. The entropy of modes under about 100 cm⁻¹ is damped by Grimme's formula. Only one conformer counts, so entropies and free energies of floppy molecules are rough. All the methods share these terms, and the spin–orbit shift.", "charges_and_bond_orders": "Intrinsic charges and spin populations come from the DFT code's own form of intrinsic atomic orbitals, and bond orders are Wiberg–Mayer indices in similar orbitals.", "spin_orbit_coupling": "Only degenerate radicals' first-order lowering is counted, from their PBE0 orbitals, or for a free atom from the DFT code's built-in PBE atom."}, "check_against_measurements": "This reaction counts as unchecked, as the check had too few cases like it. On 36 measured main-group bond enthalpies (nearly all to H, halogens or alkyls, and none of them to Ga or In), ωB97M-V is off by a mean of 10 kJ/mol (3.1%), and passes the marks that were set beforehand.", "check_of_the_search": "Of 139 random reactions that were searched again, with 2.5 times the effort and other random starts, 0 of 263 species and 2 of 32 saddles came out over 4 kJ/mol lower. The largest fall in a barrier was 41 kJ/mol (13%). The reaction enthalpies moved by a mean of 0.1 kJ/mol (0.04%). That leaves out 1 whose repeat hadn't ended.", "products_less_reactants": {"enthalpy_at_298_K_kJ_per_mol": {"ωB97M-V": 350.4, "PBE0-D3(BJ)": 338.8, "r²SCAN-D4": 324.0, "ωB97M(2)": 355.8}, "agreement": "The 4 values agree on its sign. They span 32 kJ/mol, or 9% of ωB97M-V's.", "its_parts_kJ_per_mol": {"ωB97M-V electronic energy": 359.6, "spin–orbit shift": 0.0, "PBE0-D3(BJ) zero-point energy": -11.4, "heating to 298 K": 2.2}, "PBE0-D3(BJ)_entropy_at_298_K_J_per_mol_K": 249, "ωB97M-V_Gibbs_energy_at_1_bar_kJ_per_mol": {"298 K": 276, "500 K": 224, "700 K": 174}, "D3(BJ)_dispersion's_part_of_PBE0's_value_kJ_per_mol": 48.8}, "the_broken_bond_in_PBE0-D3(BJ)": {"ligand": "hmds", "distances_Å": {"Ge–N": 1.878}, "bond_order": 0.97, "relaxed_force_constant_N_per_m": 245, "ligand's_intrinsic_charge_e": -0.32, "ligand's_Bader_charge_e": -0.56, "electronic_energy_to_part_the_unrelaxed_fragments_kJ_per_mol": 369, "their_relaxation_afterwards_kJ_per_mol": {"the rest": -9, "the ligand": -13}}, "ceilings_on_the_rate": {"method": "A rough ceiling, as no path was searched: the equilibrium constant, times the rate at which the two products would rejoin if every collision of hard spheres 5 Å across did so, and at most kT/h. A barrier to rejoining, a change of spin or the need to line up makes the real rate lower, perhaps by powers of ten. It's the forward rate alone, in the high-pressure limit, so a small molecule at a reactor's pressure can be far slower, and a surface far faster. The rates aren't checked against measurements, and an error of 10 kJ/mol changes one 8-fold at 300 °C. The methods share their entropies, whose error can be tenfold too, and isn't in the spread.", "200 °C": {"log10_of_the_rate_per_s": {"ωB97M-V": -15.9, "PBE0-D3(BJ)": -14.7, "r²SCAN-D4": -13.0, "ωB97M(2)": -16.5}, "spread_across_methods_in_powers_of_ten": 3.5, "in_ωB97M-V": {"set_by": "the products' parting", "ΔH_kJ_per_mol": 349, "log10_of_the_prefactor_of_exp(−ΔH/RT)_per_s": 22.5}}, "300 °C": {"log10_of_the_rate_per_s": {"ωB97M-V": -9.2, "PBE0-D3(BJ)": -8.2, "r²SCAN-D4": -6.8, "ωB97M(2)": -9.7}, "spread_across_methods_in_powers_of_ten": 2.9, "in_ωB97M-V": {"set_by": "the products' parting", "ΔH_kJ_per_mol": 347, "log10_of_the_prefactor_of_exp(−ΔH/RT)_per_s": 22.4}}, "400 °C": {"log10_of_the_rate_per_s": {"ωB97M-V": -4.5, "PBE0-D3(BJ)": -3.6, "r²SCAN-D4": -2.4, "ωB97M(2)": -4.9}, "spread_across_methods_in_powers_of_ten": 2.5, "in_ωB97M-V": {"set_by": "the products' parting", "ΔH_kJ_per_mol": 346, "log10_of_the_prefactor_of_exp(−ΔH/RT)_per_s": 22.4}}}, "species": [{"species": "Ge(hmds)2", "name": "bis(bis(trimethylsilyl)amido)germanium", "formula": "C12H36GeN2Si4", "spin": "singlet", "spins_tried": ["singlet", "triplet"], "starts_relaxed": {"by the learned potential": 54, "by DFT, until clearly higher": 3}, "in_PBE0-D3(BJ)": {"bonds_to_the_centre": [{"ligand": "hmds", "count": 2, "distances_Å": {"Ge–N": 1.878}, "bond_order": 0.97, "relaxed_force_constant_N_per_m": 245, "ligand's_intrinsic_charge_e": -0.32}], "angles_degrees": {"N–Ge–N": [106]}, "centre's_charge_e": {"intrinsic": 0.65, "Bader": 1.13}, "dipole_moment_D": 0.25, "highest_filled_level_eV": -6.14, "orbital_gap_eV": 4.64, "zero_point_energy_kJ_per_mol": 1204.0, "entropy_at_298_K_J_per_mol_K": 834, "strongest_harmonic_infrared_bands_[cm⁻¹,km/mol]": [[865, 831], [876, 274], [921, 402], [947, 569], [1271, 309]], "atoms_Å": "Ge 0.000 0.000 0.000; C -2.403 -0.735 2.445; Si -2.613 -1.674 0.838; C -4.320 -1.357 0.129; C -2.543 -3.490 1.311; N -1.334 -1.289 -0.290; Si -0.918 -2.394 -1.588; C -2.459 -3.071 -2.410; C 0.159 -3.805 -0.991; C 0.042 -1.469 -2.910; H -2.436 0.346 2.321; H -1.452 -0.993 2.918; H -3.200 -1.030 3.132; H -5.077 -1.524 0.901; H -4.533 -2.040 -0.695; H -4.443 -0.340 -0.243; H -3.335 -3.700 2.034; H -2.686 -4.165 0.465; H -1.589 -3.736 1.782; H -3.069 -3.683 -1.745; H -2.165 -3.696 -3.257; H -3.084 -2.262 -2.795; H 1.064 -3.415 -0.519; H 0.466 -4.438 -1.829; H -0.353 -4.435 -0.263; H 1.001 -1.091 -2.549; H 0.253 -2.147 -3.742; H -0.530 -0.627 -3.306; C 0.946 1.353 2.810; Si -0.006 2.508 1.676; C -1.158 3.508 2.764; C 1.236 3.640 0.850; N -0.912 1.560 0.509; Si -2.258 2.261 -0.360; C -3.822 2.337 0.671; C -1.856 4.021 -0.880; C -2.588 1.337 -1.955; H 1.465 1.944 3.570; H 0.280 0.660 3.328; H 1.702 0.770 2.280; H -1.724 4.261 2.214; H -0.567 4.028 3.523; H -1.868 2.860 3.281; H 0.756 4.388 0.220; H 1.916 3.059 0.222; H 1.838 4.163 1.598; H -4.107 1.368 1.081; H -3.705 3.029 1.506; H -4.652 2.696 0.057; H -1.671 4.690 -0.039; H -0.980 4.047 -1.531; H -2.702 4.427 -1.442; H -1.713 1.376 -2.609; H -3.411 1.827 -2.482; H -2.849 0.291 -1.803"}}, {"species": "Ge(hmds)", "name": "(bis(trimethylsilyl)amido)germanium", "formula": "C6H18GeNSi2", "spin": "doublet", "⟨S²⟩_in_ωB97M-V": 0.753, "spins_tried": ["doublet", "quartet"], "starts_relaxed": {"by the learned potential": 66, "by DFT, until clearly higher": 2}, "in_PBE0-D3(BJ)": {"bonds_to_the_centre": [{"ligand": "hmds", "count": 1, "distances_Å": {"Ge–N": 1.843}, "bond_order": 1.19, "relaxed_force_constant_N_per_m": 316, "ligand's_intrinsic_charge_e": -0.24}], "centre's_charge_e": {"intrinsic": 0.24, "Bader": 0.54}, "centre's_intrinsic_spin_population": 0.97, "dipole_moment_D": 1.03, "highest_filled_level_eV": -4.32, "orbital_gap_eV": 2.35, "zero_point_energy_kJ_per_mol": 600.3, "entropy_at_298_K_J_per_mol_K": 555, "strongest_harmonic_infrared_bands_[cm⁻¹,km/mol]": [[832, 122], [860, 156], [889, 501], [911, 459], [1272, 156]], "atoms_Å": "Ge 0.000 0.000 0.000; C 2.941 2.940 -1.916; Si 2.566 1.626 -0.631; C 2.047 2.522 0.927; C 4.110 0.635 -0.262; N 1.288 0.554 -1.197; Si 1.197 -0.012 -2.864; C 0.159 -1.563 -2.988; C 0.426 1.308 -3.944; C 2.905 -0.446 -3.505; H 3.277 2.531 -2.870; H 2.062 3.559 -2.104; H 3.733 3.593 -1.540; H 1.120 3.081 0.782; H 2.830 3.237 1.197; H 1.901 1.846 1.770; H 4.899 1.282 0.131; H 4.497 0.135 -1.151; H 3.897 -0.129 0.489; H 0.538 -2.357 -2.340; H 0.196 -1.927 -4.019; H -0.886 -1.390 -2.727; H 0.326 0.952 -4.972; H -0.572 1.561 -3.578; H 1.020 2.222 -3.960; H 3.348 -1.250 -2.914; H 3.597 0.397 -3.501; H 2.822 -0.799 -4.536"}}, {"species": "hmds", "name": "bis(trimethylsilyl)aminyl radical", "formula": "C6H18NSi2", "smiles": "C[Si](C)(C)[N][Si](C)(C)C", "spin": "doublet", "⟨S²⟩_in_ωB97M-V": 0.754}], "run_times": ["search over shapes, conformers and spins, with the learned potential OrbMol-v2, 3 runs (27 to 55 atoms): 36 to 585 s each on 4 vCPUs (AMD EPYC, Intel Xeon).", "PBE0-D3(BJ) relaxations and vibrations, in the DFT code (55 atoms): 848 s on 32 vCPUs (AMD EPYC).", "single points in four functionals, with PBE0's charges and bond orders, in the DFT code (55 atoms): 370 s on 32 vCPUs (AMD EPYC).", "PBE0-D3(BJ) relaxations and vibrations, in the DFT code (28 atoms): 471 s on 16 vCPUs (AMD EPYC).", "single points in four functionals, with PBE0's charges and bond orders, in the DFT code (28 atoms): 245 s on 16 vCPUs (AMD EPYC).", "PBE0-D3(BJ) relaxations and vibrations, in the DFT code (27 atoms): 251 s on 8 vCPUs (AMD EPYC).", "single points in four functionals, with PBE0's charges and bond orders, in the DFT code (27 atoms): 218 s on 8 vCPUs (AMD EPYC).", "PBE0-D3(BJ) single points of the two unrelaxed fragments, in the DFT code (28 atoms): 31 s on 16 vCPUs (AMD EPYC)."]}